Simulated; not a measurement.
{"material": "amorphous SiO₂/largely crystalline HfO₂ with an oxide layer of 50% Gd and 50% Ho", "family": "dipole layers between amorphous silica and largely crystalline hafnia", "design": {"dopant": "Ho", "codopant": "Gd", "share": 50}, "added_cations_1e14_per_cm2": {"Gd": 3.63, "Ho": 3.63}, "method": "Learned potentials made this structure. NEP89 quenched the two films, and PET-MAD relaxed them, and then, with every mass set to 25 u, melted the middle of the stack at 5000 K, held it at 3200 K for 4.5 ps, cooled it to 1400 K in 9 ps and then to 100 K, and relaxed it. r²SCAN in VASP at 420 eV (PAW, Γ point, dipole correction) then relaxed it for up to 12 steps, towards 0.12 eV/Å. Atoms tagged 0 stayed where the potentials put them, and those tagged 2 moved as one body. A threshold shift is the vacuum step of a blank, which is the same stack with a layer of HfO₂, less this stack's. The learned potential is poor for open 4f shells, so it melted Y in place of Gd, and only the DFT relaxation tells the two apart. There Gd is trivalent, with its 4f electrons held in the core, so their levels are left out of the gap. The learned potential is poor for open 4f shells, so it melted Y in place of Ho, and only the DFT relaxation tells the two apart. There Ho is trivalent, with its 4f electrons held in the core, so their levels are left out of the gap. Our DFT code has no PAW file of Eu, Gd or Yb with 4f in the core, so VASP calculated these cells. The undoped ones are our DFT code's.", "check_against_measurements": "This method missed its check: for six elements, differences between mean shifts were 0.32 V off, where 0.25 was allowed and predicting no change gives 0.44. That supports a large change's direction, and not its size. The other quantities are unchecked. Measured with Gd alone, in other stacks: about −0.35 V from a cap of unknown dose, though +0.11 V without the gate's silicon overlayer (Caraveo-Frescas et al., Applied Physics Letters, 2012). No measured shift was compared for Ho.", "limits": "There is no silicon channel, gate metal or fixed charge, and the layer was put at the interface by hand. The potentials have no explicit long-range electrostatics. PET-MAD's energies favour large dipoles more than r²SCAN's do, so it probably exaggerates differences between layers. The slab's free faces can set its gap. The melt's height is fixed by an assumed volume for each oxide, which the added thickness mostly repeats.", "note": "This is one small glass. Its step scatters from glass to glass by 0.6 to 1.2 V, depending on the layer, so only the mean of many is a prediction. A state's shares are of its weight inside VASP's PAW spheres, and another division would give other shares.", "caution": "Some of these results are doubtful; see the notes after them.", "zero_of_the_shifts": "The blank only adds HfO₂ to HfO₂, which should shift nothing, yet its vacuum step lies 0.26 ± 0.05 V from that of the stack with no layer, for an unknown cause. So the zero of these shifts is unsure by about that much, and those from the blank were mostly more negative than the measured ones.", "threshold_shift_of_all_cells_V": {"mean": -0.358, "standard_error": 0.07, "cells": 127, "mean_from_the_stack_with_no_layer": -0.099}, "r2SCAN": {"vacuum_step_hafnia_less_silica_eV": -0.729, "slab_gap_eV": 3.916, "highest_filled_state_shares": {"O": 0.92, "Si": 0.0, "Hf": 0.07, "Ho": 0.0, "Gd": 0.0}, "lowest_empty_state_shares": {"O": 0.17, "Si": 0.0, "Hf": 0.83, "Ho": 0.0, "Gd": 0.0}, "threshold_shift_V": -0.566, "largest_force_left_eV_per_angstrom": 0.103, "dopants": {"Gd": {"effective_coordination_number": 5.4, "oxygen_bond_angstrom": 2.275, "share_of_its_oxygens_on_Si": 0.29, "share_of_its_oxygens_on_Hf": 0.76}, "Ho": {"effective_coordination_number": 5.33, "oxygen_bond_angstrom": 2.254, "share_of_its_oxygens_on_Si": 0.29, "share_of_its_oxygens_on_Hf": 0.76}}, "Si_O_Si_bridges": 44, "oxygens_on_one_Si": 8, "O_O_bonds": 0}, "structure_from_the_learned_potentials": {"cell_angstrom": [10.5, 10.5, 29.0], "elements": "O O Si O O O O Si O O O Si O O O Si O Si Si O O O O O O O Si O Si Si O O O Si O O Si O Si O Si O O O O Si O O Si O Si O O O O Si O O Si O O Si Si O O Si Si O Si Si O O O O Hf O O O O O O O O O Hf Hf O Hf Hf O O Hf O Hf O O O Hf O Hf Hf O O O O O O Hf Hf O O O Hf Hf O O Hf O Hf O O Hf O O O Hf O O O O Hf Hf O Hf O O O Hf O O O O Hf Hf Ho Gd O O O Gd O Gd O Ho Ho O O O O O Gd O Ho O", "tags": "10001001100001100100101100100110101011111001100111110011100001001111001122121112221222121112211211212121222122111212121122221221111222112111212111111111111111111111", "positions_angstrom": [[6.33, 9.218, 9.942], [10.329, 9.98, 5.525], [3.38, 1.358, 6.228], [6.757, 5.049, 8.422], [0.949, 9.274, 9.862], [6.169, 8.656, 5.725], [4.841, 9.188, 7.908], [5.311, 7.859, 13.477], [2.506, 7.207, 10.775], [3.032, 5.545, 5.3], [8.821, 7.913, 5.601], [7.364, 7.682, 6.269], [7.902, 3.769, 6.453], [6.387, 3.969, 10.982], [2.943, 2.31, 10.344], [0.332, 0.782, 6.344], [10.494, 8.426, 7.634], [4.102, 2.133, 9.218], [10.331, 9.633, 8.723], [9.469, 2.91, 8.449], [9.51, 4.723, 10.745], [4.723, 3.605, 9.05], [4.832, 5.955, 10.136], [5.165, 0.959, 9.606], [10.488, 4.592, 6.745], [1.016, 7.548, 5.335], [10.187, 3.598, 9.767], [3.54, 8.05, 5.963], [9.413, 3.357, 6.889], [3.671, 6.188, 11.274], [9.873, 3.632, 13.084], [0.295, 0.471, 7.947], [0.012, 2.381, 10.786], [10.304, 8.426, 6.003], [4.688, 9.304, 13.729], [1.853, 0.997, 5.908], [2.224, 8.849, 10.786], [3.038, 4.71, 11.666], [3.041, 3.08, 11.769], [8.397, 6.01, 12.655], [0.125, 2.271, 12.418], [9.912, 2.078, 6.021], [6.963, 6.157, 5.965], [7.118, 1.985, 12.754], [0.944, 4.472, 9.205], [3.625, 4.202, 6.066], [1.872, 6.428, 7.466], [1.933, 9.336, 12.294], [7.633, 8.47, 9.332], [3.619, 9.482, 10.223], [5.744, 4.686, 9.659], [9.942, 0.992, 13.042], [3.558, 1.579, 7.835], [3.666, 2.724, 5.377], [6.264, 4.138, 13.687], [4.949, 9.847, 9.391], [5.689, 7.015, 14.808], [4.324, 0.111, 5.761], [2.386, 6.914, 5.982], [5.187, 4.408, 6.434], [7.48, 7.823, 7.868], [8.072, 7.464, 11.989], [4.714, 9.126, 6.306], [2.556, 3.998, 7.29], [7.886, 7.265, 10.388], [9.724, 5.111, 12.32], [6.07, 3.175, 12.383], [1.796, 2.45, 12.67], [6.7, 4.818, 6.811], [1.29, 4.928, 7.702], [0.458, 5.933, 12.971], [8.826, 9.593, 9.31], [6.289, 5.776, 23.635], [1.039, 8.53, 21.875], [2.333, 7.806, 16.528], [1.031, 5.802, 21.684], [2.24, 6.812, 18.394], [5.617, 7.299, 19.255], [0.289, 7.013, 15.741], [4.543, 8.532, 21.863], [4.542, 0.557, 21.678], [6.289, 0.526, 23.631], [1.365, 1.787, 18.18], [2.787, 5.777, 23.629], [9.792, 9.65, 22.172], [8.037, 1.813, 23.268], [2.873, 9.359, 20.075], [8.038, 7.062, 23.265], [0.817, 2.077, 20.057], [4.009, 3.317, 18.082], [9.562, 1.476, 19.157], [4.539, 1.815, 23.262], [4.538, 3.28, 21.873], [4.624, 2.348, 19.696], [10.13, 6.615, 19.313], [9.789, 8.215, 23.7], [8.138, 7.56, 17.568], [5.769, 1.085, 16.886], [6.287, 8.217, 23.687], [4.566, 5.512, 19.171], [4.539, 7.067, 23.257], [1.178, 1.422, 15.687], [6.287, 2.967, 23.696], [2.93, 3.642, 15.188], [1.035, 3.278, 21.872], [9.786, 5.773, 23.635], [8.045, 8.527, 21.875], [2.705, 2.392, 16.726], [9.784, 4.397, 22.165], [9.786, 2.965, 23.693], [0.842, 8.989, 17.489], [10.359, 3.893, 19.966], [7.493, 2.736, 14.83], [2.785, 4.398, 22.165], [2.853, 6.275, 15.356], [2.792, 8.216, 23.686], [4.646, 9.303, 19.134], [9.792, 0.524, 23.644], [1.048, 5.192, 18.968], [1.131, 4.244, 17.22], [2.786, 2.966, 23.692], [2.792, 9.649, 22.161], [8.044, 0.551, 21.687], [4.54, 5.802, 21.68], [6.475, 9.636, 20.102], [1.037, 1.813, 23.264], [2.793, 0.525, 23.629], [6.772, 8.171, 12.708], [3.996, 1.061, 15.864], [9.449, 9.266, 19.981], [10.173, 1.563, 17.004], [6.289, 4.398, 22.167], [8.035, 3.273, 21.872], [1.036, 7.064, 23.264], [9.006, 10.434, 17.245], [9.243, 9.092, 14.776], [8.036, 5.801, 21.683], [9.604, 8.505, 16.613], [7.116, 0.819, 15.186], [2.792, 4.803, 20.009], [1.034, 0.555, 21.683], [5.102, 5.695, 17.252], [6.295, 9.65, 22.162], [7.969, 0.24, 19.091], [6.041, 7.652, 16.884], [4.724, 4.9, 15.294], [6.423, 9.791, 17.582], [2.785, 2.14, 20.344], [5.818, 4.217, 19.981], [0.997, 8.36, 19.521], [1.942, 9.056, 14.981], [2.966, 0.099, 14.088], [9.111, 2.893, 15.967], [8.117, 10.313, 13.367], [8.12, 7.344, 19.792], [6.078, 3.049, 16.105], [9.212, 8.574, 12.216], [4.484, 2.638, 12.41], [6.65, 1.712, 18.7], [4.033, 8.59, 17.307], [0.456, 8.139, 13.607], [4.411, 6.817, 12.57], [1.142, 4.96, 15.156], [4.345, 0.698, 18.503]]}, "structure_after_r2SCAN": {"cell_angstrom": [10.5, 10.5, 29.0], "elements": "O O Si O O O O Si O O O Si O O O Si O Si Si O O O O O O O Si O Si Si O O O Si O O Si O Si O Si O O O O Si O O Si O Si O O O O Si O O Si O O Si Si O O Si Si O Si Si O O O O Hf O O O O O O O O O Hf Hf O Hf Hf O O Hf O Hf O O O Hf O Hf Hf O O O O O O Hf Hf O O O Hf Hf O O Hf O Hf O O Hf O O O Hf O O O O Hf Hf O Hf O O O Hf O O O O Hf Hf Ho Gd O O O Gd O Gd O Ho Ho O O O O O Gd O Ho O", "tags": "10001001100001100100101100100110101011111001100111110011100001001111001122121112221222121112211211212121222122111212121122221221111222112111212111111111111111111111", "positions_angstrom": [[6.339, 9.209, 9.933], [10.329, 9.98, 5.525], [3.38, 1.358, 6.228], [6.757, 5.049, 8.422], [0.961, 9.268, 9.832], [6.169, 8.656, 5.725], [4.841, 9.188, 7.908], [5.365, 7.925, 13.413], [2.524, 7.253, 10.787], [3.032, 5.545, 5.3], [8.821, 7.913, 5.601], [7.364, 7.682, 6.269], [7.902, 3.769, 6.453], [6.422, 3.989, 10.942], [2.975, 2.308, 10.364], [0.332, 0.782, 6.344], [10.494, 8.426, 7.634], [4.114, 2.132, 9.219], [10.331, 9.633, 8.723], [9.469, 2.91, 8.449], [9.501, 4.722, 10.726], [4.723, 3.605, 9.05], [4.83, 5.979, 10.08], [5.2, 0.97, 9.58], [10.488, 4.592, 6.745], [1.016, 7.548, 5.335], [10.189, 3.592, 9.765], [3.54, 8.05, 5.963], [9.413, 3.357, 6.889], [3.701, 6.229, 11.246], [9.844, 3.634, 13.063], [0.295, 0.471, 7.947], [0.026, 2.384, 10.784], [10.304, 8.426, 6.003], [4.721, 9.36, 13.635], [1.853, 0.997, 5.908], [2.245, 8.894, 10.755], [3.071, 4.751, 11.636], [3.082, 3.126, 11.768], [8.457, 6.062, 12.659], [0.149, 2.296, 12.416], [9.912, 2.078, 6.021], [6.963, 6.157, 5.965], [7.168, 1.95, 12.66], [0.945, 4.469, 9.2], [3.625, 4.202, 6.066], [1.872, 6.428, 7.466], [1.954, 9.437, 12.235], [7.642, 8.468, 9.328], [3.628, 9.519, 10.181], [5.741, 4.698, 9.646], [9.99, 1.003, 13.047], [3.558, 1.579, 7.835], [3.666, 2.724, 5.377], [6.436, 4.144, 13.61], [4.973, 9.859, 9.381], [5.781, 7.091, 14.738], [4.324, 0.111, 5.761], [2.386, 6.914, 5.982], [5.187, 4.408, 6.434], [7.48, 7.823, 7.868], [8.121, 7.495, 11.957], [4.714, 9.126, 6.306], [2.556, 3.998, 7.29], [7.912, 7.252, 10.363], [9.742, 5.117, 12.294], [6.15, 3.173, 12.336], [1.809, 2.529, 12.654], [6.7, 4.818, 6.811], [1.29, 4.928, 7.702], [0.521, 5.901, 12.893], [8.823, 9.601, 9.291], [6.391, 5.851, 23.472], [1.141, 8.605, 21.711], [2.447, 7.861, 16.409], [1.133, 5.877, 21.52], [2.351, 6.856, 18.259], [5.714, 7.373, 19.124], [0.402, 7.025, 15.66], [4.645, 8.607, 21.7], [4.644, 0.632, 21.514], [6.392, 0.601, 23.467], [1.487, 1.862, 18.028], [2.889, 5.852, 23.466], [9.894, 9.725, 22.009], [8.14, 1.888, 23.104], [2.991, 9.44, 19.932], [8.14, 7.137, 23.102], [0.928, 2.142, 19.899], [4.152, 3.344, 17.92], [9.723, 1.451, 19.002], [4.641, 1.89, 23.098], [4.64, 3.355, 21.709], [4.716, 2.42, 19.578], [10.213, 6.66, 19.12], [9.891, 8.29, 23.536], [8.196, 7.586, 17.448], [5.893, 1.179, 16.79], [6.389, 8.292, 23.523], [4.664, 5.597, 19.057], [4.641, 7.142, 23.093], [1.356, 1.4, 15.551], [6.389, 3.042, 23.533], [3.042, 3.69, 15.031], [1.137, 3.353, 21.708], [9.888, 5.848, 23.472], [8.147, 8.602, 21.711], [2.812, 2.488, 16.6], [9.886, 4.472, 22.002], [9.888, 3.04, 23.529], [0.937, 9.058, 17.327], [10.477, 3.948, 19.792], [7.669, 2.737, 14.731], [2.888, 4.473, 22.002], [2.963, 6.339, 15.226], [2.894, 8.291, 23.523], [4.764, 9.379, 19.006], [9.894, 0.599, 23.48], [1.147, 5.254, 18.805], [1.315, 4.31, 17.07], [2.889, 3.041, 23.528], [2.894, 9.724, 21.998], [8.147, 0.626, 21.524], [4.642, 5.877, 21.516], [6.595, 9.69, 19.957], [1.139, 1.888, 23.1], [2.896, 0.6, 23.465], [6.827, 8.224, 12.649], [4.138, 1.172, 15.781], [9.529, 9.302, 19.833], [10.337, 1.477, 16.87], [6.391, 4.473, 22.003], [8.138, 3.348, 21.709], [1.138, 7.139, 23.1], [9.101, 10.402, 17.123], [9.301, 9.072, 14.695], [8.139, 5.876, 21.52], [9.69, 8.485, 16.516], [7.241, 0.848, 15.096], [2.89, 4.848, 19.854], [1.137, 0.63, 21.52], [5.208, 5.766, 17.153], [6.398, 9.724, 21.998], [8.078, 0.273, 18.942], [6.123, 7.721, 16.794], [4.872, 4.932, 15.192], [6.506, 9.856, 17.452], [2.886, 2.205, 20.204], [5.914, 4.295, 19.839], [1.106, 8.423, 19.381], [2.031, 9.083, 14.88], [2.993, 0.227, 14.038], [9.291, 2.813, 15.866], [8.183, 10.322, 13.315], [8.223, 7.407, 19.649], [6.298, 3.104, 16.02], [9.262, 8.61, 12.134], [4.54, 2.704, 12.395], [6.798, 1.761, 18.589], [4.12, 8.652, 17.2], [0.537, 8.146, 13.514], [4.487, 6.851, 12.516], [1.299, 5.028, 15.03], [4.494, 0.766, 18.413]]}, "notes_on_the_results": {"known_limit": "Where our DFT code holds a lanthanide's 4f shell in the core, it uses pslibrary's PAW files with an added f projector. That projector was set by agreement with VASP, so a repeat in VASP isn't wholly independent. "}, "run_times": ["melt and quench of 2 cells with the learned potential PET-MAD, 64 runs (164 atoms): 2,110 to 5,670 s each on 4 vCPUs (AMD EPYC, Intel Xeon).", "r²SCAN relaxation in VASP, 128 runs (164 atoms): 1,532 to 10,243 s each on 16 vCPUs (AMD EPYC, Intel Xeon).", "HSE06 single point in VASP, 4 runs (164 atoms): 1,679 to 2,540 s each on 16 vCPUs (AMD EPYC, Intel Xeon)."]}